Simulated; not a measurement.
{"formula": "PtZnGa2", "space_group": "Cmcm", "property": "plasma frequency and Fermi velocity", "method": {"name": "r²SCAN", "program": "The DFT code and BoltzTraP2 26.3.1", "known_error": "In our tests on 28 metals, its plasma frequencies missed the measured ones by 13% in the median and were mostly too high, most of all in the magnets Fe and FeSn, at 1.7 and 2.6 times the measured."}, "notes": ["BoltzTraP2 interpolated the bands from 276 irreducible k-points. The sums over the Fermi surface are at 300 K, without spin–orbit coupling. The plasma frequency is Drude's, unscreened. All electrons are taken to have one mean free path λ, which isn't calculated. Correlations that make electrons heavier are left out."], "structure": {"cell": {"a": 3.548, "b": 9.024, "c": 8.071}, "sites": [["Pt", "4c", 0, 0.2273, 0.25], ["Zn", "4c", 0, 0.9439, 0.25], ["Ga", "8f", 0, 0.3624, 0.5402]], "relaxed_in": "r²SCAN", "starting_structure": "a calculated one from the Alexandria database"}, "values": {"plasma_frequency_eV": 5.3, "rms_fermi_velocity_1e5_m_per_s": 8.02, "resistivity_times_mean_free_path_1e-16_ohm_m2": 15.0, "lowest_plasma_frequency_eV": 4.48, "highest_plasma_frequency_eV": 5.75, "resistivity_times_mean_free_path_along_best_axis_1e-16_ohm_m2": 13.5, "resistivity_times_mean_free_path_along_worst_axis_1e-16_ohm_m2": 18.9}, "ground_state": {"method": "r²SCAN", "program": "dft", "energy_above_hull_meV_per_atom": 34, "magnetic_order": "none"}, "notes_on_the_results": {"notes": ["The plasma frequency is 5.75 eV along a, 5.58 along c and 4.48 along b, with a root mean square of 5.30. On their own k-mesh, these sums have 0.27 states per eV and atom at the Fermi level.", "The resistivity times λ is 13.5 × 10⁻¹⁶ Ω m² along a, 13.7 along c and 18.9 along b, with a harmonic mean of 15.0."]}, "run_times": {"this_property": ["r²SCAN single point with band energies (8 atoms, 384 k-points, bands at 120 k-points): 28 s on 4 vCPUs (Intel Xeon).", "r²SCAN single point with band energies, 2 runs (8 atoms, 384 k-points): 16 s (bands at 276 k-points) and 22 s (bands at 320 k-points) on 16 vCPUs (Intel Xeon).", "BoltzTraP2, band interpolation and Boltzmann transport, 2 runs (8 atoms, 4 bands): 11 s (276 irreducible k-points) and 12 s (120 irreducible k-points) on 4 vCPUs (AMD EPYC).", "Together these used 14 vCPU-minutes."]}}